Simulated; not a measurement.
{"title": "Infrared bands before and after a step. Next cycle's ligand exchange, on α-cristobalite SiO₂(101) with 4.9 single silanols per nm²: first HfCl₄ binds at O–H and loses Cl as HCl; then H₂O replaces the grafted group's Cl with OH, releasing HCl (three times); and in this step Hf(NMe₂)₄ binds at the grafted group's O–H and loses NMe₂ as HNMe₂", "sort": "next cycle's ligand exchange", "process": "Steps of this sort occur in a precursor's half-cycle of atomic layer deposition. These molecules and this surface are one of many combinations that were calculated for comparison, and need not be a working process.", "equation": "Hf–O–H* + Hf(NMe₂)₄ → Hf–O–Hf(NMe₂)₃* + HNMe₂", "notation": "A star marks what is bound to the surface. The atoms before a grafted atom count the surface's hydrogens that its ligands have taken, and it may be bonded to more. NMe₂ is dimethylamido.", "surface": "α-cristobalite SiO₂(101) with 4.9 single silanols per nm², carrying the product of O–H* + HfCl₄ → O–HfCl₃* + HCl, and then of O–HfCl₃* + H₂O → O–HfCl₂(OH)* + HCl, and then of O–HfCl₂(OH)* + H₂O → O–HfCl(OH)₂* + HCl, and then of O–HfCl(OH)₂* + H₂O → O–Hf(OH)₃* + HCl. Its Hf atom is bonded to one O and one OH of the face's own", "molecules": ["HfCl₄, hafnium tetrachloride", "H₂O, water", "Hf(NMe₂)₄, tetrakis(dimethylamido)hafnium (TDMAH)", "HNMe₂, dimethylamine"], "series": [{"series": "on α-cristobalite SiO₂(101) with 4.9 single silanols per nm²: first HfCl₄ binds at O–H and loses Cl as HCl; then H₂O replaces the grafted group's Cl with OH, releasing HCl (three times); and in this step M(NMe₂)₄ binds at the grafted group's O–H and loses NMe₂ as HNMe₂", "what_changes": "the central atom M", "here": "Hf"}, {"series": "on α-cristobalite SiO₂(101) with 4.9 single silanols per nm²: first HfCl₄ binds at O–H and loses Cl as HCl; then H₂O replaces the grafted group's Cl with OH, releasing HCl (three times); and in this step HfL₄ binds at the grafted group's O–H and loses L as HL", "what_changes": "the ligand L", "here": "NMe₂"}, {"series": "on α-cristobalite SiO₂(101) with 4.9 single silanols per nm², at a grafted M–OH: Hf(NMe₂)₄ binds at O–H and loses NMe₂ as HNMe₂", "what_changes": "the hydroxide or amide that is grafted beneath", "here": "Hf(OH)₃"}], "method": {"structures": "The slab was cut from the bulk crystal, with two sheets of tetrahedra. Its lowest layers are held at the bulk's places, and their cut bonds are capped with H. Its top was annealed with the learned potential PET-MAD-S 1.6, and r²SCAN+rVV10 then chose among several forms. The cell has r²SCAN+rVV10's own lattice constants. A learned potential (or in a few steps a rule) proposed the step's product, and r²SCAN+rVV10 in our DFT code relaxed it and the surface before the step. Lower forms may exist. The periodic cell is 12.86 by 12.86 Å at 99°, with about 10 Å of vacuum along z. For this record each method relaxed all but the 40 held atoms again, in that same cell, by our quasi-Newton optimiser on VASP's forces, to 0.015 eV/Å unless a doubt says otherwise.", "dft": "Plane-wave PAW DFT in VASP 6.6.1, with a cutoff of 520 eV, the Γ point alone, Gaussian smearing of 0.01 eV, a dipole correction, and no spin unless a note says so. A value is r²SCAN+rVV10's unless it names another method.", "vibrations": "Each method's force constants are from central differences of its forces, at ±0.03 Å, or ±0.015 Å for an H on C, N, O, F or another H. Only the atoms whose positions are listed move: the added and the reacting groups, some other groups whose bond to H the step stretches, shortens or turns, and some of the atoms that hold them. The others are held in place, and atoms that a translation of the slab relates share their constants.", "bands": "A band gathers nearby modes with one assignment, and gives their summed intensity and their mean wavenumber, weighted by the intensities of r²SCAN+rVV10's modes. Another method's modes, and those with every moving H replaced by D, are matched by overlap, and left out where that is poor. Modes under 300 cm⁻¹ aren't given, nor the slab's own, nor most that are dark because like groups move out of phase. A band's coupling is the kinetic energy that the held neighbours would have as free masses, as a share of its own. It's stated from 4%, where the band is less sure, and the band is left out from 8%, or from 30% for a ligand's own motion. Some that are given still lie among the slab's own phonons, and would mix with them.", "assignments": "Our code makes the assignments, by each bond's share of the potential energy and the bends' kinetic energies. Shares are rough for bends, and for bonds in a ring or a bridge, so a name with a share under half is unsure too. “On” lists a group's bonded neighbours, and a dash says nothing of a bond's order. Symmetric and antisymmetric compare a bridge's bonds to like atoms, and otherwise the like bonds of the atom that is named first. A skeletal bend changes the directions of the named atom's bonds to heavy atoms. Its share is scaled down above 1100 cm⁻¹, where such motion is mostly recoil. A group is called hydrogen-bonded if its H points towards a C, N, O or F within 2.2 Å, and weakly so within 2.6 Å. Those limits are 2.3 and 2.9 Å for a heavier chalcogen or halogen, and 1.8 and 2.05 Å for a hydride. A force constant is the Cartesian one between the bond's two atoms, along the bond, and not a valence one.", "intensities": "An intensity is the usual double-harmonic one, per mole of cells, for only the named directions of the field. The normal one is from the slope of the whole cell's dipole, so it includes the slab's screening, and is that for a field in the vacuum. That slope is found from the forces in fields of ±0.1 V/Å in PBEsol, and otherwise from the displacements. The in-plane one sums both directions, from PBEsol's Born charges by perturbation theory, with no dipole correction. These are rough on so few k-points, and what their sum misses zero by is taken off the slab's own heavy atoms. No in-plane one is given for a structure with spin, a gap under 0.5 eV or Born charges that failed our checks, where a band that looks weak may be strong for a field along the surface.", "anharmonicity": "“With anharmonicity” is an estimate for stretches of H, which takes each bond as a Morse oscillator whose exponent is from DFT's forces at ±0.06 Å, with one exponent for all of a carbon's H. It's rough for hydrogen-bonded groups."}, "known_errors": ["Against 27 measured bands of groups on oxides and nitrides, mostly as powders or films, r²SCAN+rVV10's wavenumbers (with anharmonicity for stretches of H, and otherwise harmonic) are a median 1.5% off, or 27 cm⁻¹, with 11 too high. 25 are within 6%, and the worst is 9% off. Of 24 differences of 20 cm⁻¹ or more between like bands, 19 have the right sign, and their median error is 60%. 2 more measured bands couldn't be matched with a calculated one. 1 hadn't finished, and couldn't turn the verdict. That missed our marks, which were a median of 2.5%, nine in ten within 6%, four signs in five, and differences to 50%.", "Intensities weren't checked on surfaces. In 21 measured bands of 8 small gases, r²SCAN+rVV10's are a median 18% off, and lie between 0.7 and 1.6 times the measured ones, which are themselves unsure by 10 to 20%.", "The former's intensities of over 10 km/mol changed by a median of under 1% (at most 87%).", "The former's intensities of over 10 km/mol changed by a median 3% (at most 25%).", "Wavenumbers are unscaled, and are for this one structure at rest, with its periodic images moving in phase. Overtones, Fermi resonances, line widths, temperature, other conformers and sites, and coupling to groups that are held are all left out."], "before_the_step": {"moving_atoms": "HfSi₃H₅O₆", "modes_given": "16 of 45", "bands": [{"assignment": "O–H stretch of OH on Hf", "at": "O117", "modes": 1, "harmonic_per_cm": {"r²SCAN+rVV10": 3928, "rev-vdW-DF2": 3804, "PBEsol": 3828}, "with_anharmonicity_per_cm": 3743, "harmonic_with_D_per_cm": 2864, "bond_Å": {"r²SCAN+rVV10": 0.954, "rev-vdW-DF2": 0.964, "PBEsol": 0.964}, "force_constant_eV_per_Å2": 53.3}, {"assignment": "O–H stretch of OH on Hf", "at": "O114", "modes": 1, "harmonic_per_cm": {"r²SCAN+rVV10": 3852, "rev-vdW-DF2": 3728, "PBEsol": 3752}, "with_anharmonicity_per_cm": 3667, "harmonic_with_D_per_cm": 2806, "normal_intensity_km_per_mol": {"r²SCAN+rVV10": 0.5, "rev-vdW-DF2": 0.9, "PBEsol": 1.2}, "bond_Å": {"r²SCAN+rVV10": 0.959, "rev-vdW-DF2": 0.969, "PBEsol": 0.969}, "force_constant_eV_per_Å2": 51.2}, {"assignment": "O–H stretch of OH on Hf", "at": "O111", "modes": 1, "harmonic_per_cm": {"r²SCAN+rVV10": 3807, "rev-vdW-DF2": 3683, "PBEsol": 3709}, "with_anharmonicity_per_cm": 3623, "harmonic_with_D_per_cm": 2771, "bond_Å": {"r²SCAN+rVV10": 0.962, "rev-vdW-DF2": 0.973, "PBEsol": 0.973}, "force_constant_eV_per_Å2": 49.6}, {"assignment": "O–H stretch of OH on Hf and Si", "at": "O104", "modes": 1, "harmonic_per_cm": {"r²SCAN+rVV10": 3693, "rev-vdW-DF2": 3574, "PBEsol": 3541}, "with_anharmonicity_per_cm": 3501, "harmonic_with_D_per_cm": 2688, "bond_Å": {"r²SCAN+rVV10": 0.969, "rev-vdW-DF2": 0.979, "PBEsol": 0.982}, "force_constant_eV_per_Å2": 46.2}, {"assignment": "O–H stretch of hydrogen-bonded OH on Si", "at": "O97", "modes": 1, "harmonic_per_cm": {"r²SCAN+rVV10": 3357, "rev-vdW-DF2": 3229, "PBEsol": 3110}, "with_anharmonicity_per_cm": 3090, "harmonic_with_D_per_cm": 2453, "bond_Å": {"r²SCAN+rVV10": 0.982, "rev-vdW-DF2": 0.994, "PBEsol": 1.002}, "force_constant_eV_per_Å2": 39.9, "hydrogen_bond": "1.77 Å from H to O"}, {"assignment": "Si–O stretch of O on Hf and Si", "at": "O98", "share_percent": 51, "mixed_with": "Hf–O stretch of O on Hf and Si (18%)", "modes": 1, "harmonic_per_cm": {"r²SCAN+rVV10": 1051, "rev-vdW-DF2": 1019, "PBEsol": 1036}, "harmonic_with_D_per_cm": 1045, "normal_intensity_km_per_mol": {"r²SCAN+rVV10": 370, "rev-vdW-DF2": 350, "PBEsol": 170}, "in_plane_intensity_km_per_mol": {"PBEsol": 34}, "bond_Å": {"r²SCAN+rVV10": 1.608, "rev-vdW-DF2": 1.621, "PBEsol": 1.619}, "force_constant_eV_per_Å2": 26.6}, {"assignment": "bend of OH on Hf and Si", "at": "O104", "share_percent": 36, "mixed_with": "Si–O stretch of OH on Si (21%); bend of OH on Si (18%)", "modes": 2, "harmonic_per_cm": {"r²SCAN+rVV10": 1005, "rev-vdW-DF2": 981, "PBEsol": 973}, "range_per_cm": [996, 1015], "by_field_per_cm": {"normal": 996, "in_plane": 1005}, "normal_intensity_km_per_mol": {"r²SCAN+rVV10": 16, "rev-vdW-DF2": 15, "PBEsol": 210}, "in_plane_intensity_km_per_mol": {"PBEsol": 430}}, {"assignment": "Si–O stretch of OH on Si", "at": "O97", "share_percent": 48, "mixed_with": "bend of OH on Si (24%); motion of the slab's own bonds (15%)", "modes": 1, "harmonic_per_cm": {"r²SCAN+rVV10": 934, "rev-vdW-DF2": 911, "PBEsol": 940}, "bond_Å": {"r²SCAN+rVV10": 1.614, "rev-vdW-DF2": 1.628, "PBEsol": 1.621}, "force_constant_eV_per_Å2": 28.0}, {"assignment": "Si–O stretch of OH on Hf and Si", "at": "O104", "share_percent": 48, "mixed_with": "torsion of OH on Si (17%)", "modes": 2, "harmonic_per_cm": {"r²SCAN+rVV10": 843, "rev-vdW-DF2": 821, "PBEsol": 846}, "range_per_cm": [839, 857], "by_field_per_cm": {"normal": 856, "in_plane": 842}, "normal_intensity_km_per_mol": {"r²SCAN+rVV10": 44, "rev-vdW-DF2": 41, "PBEsol": 43}, "in_plane_intensity_km_per_mol": {"PBEsol": 270}, "bond_Å": {"r²SCAN+rVV10": 1.668, "rev-vdW-DF2": 1.682, "PBEsol": 1.679}, "force_constant_eV_per_Å2": 19.9}, {"assignment": "Hf–O stretch of OH on Hf", "at": "O117", "coupling_percent": 6, "modes": 1, "harmonic_per_cm": {"r²SCAN+rVV10": 702, "rev-vdW-DF2": 685, "PBEsol": 700}, "harmonic_with_D_per_cm": 678, "normal_intensity_km_per_mol": {"r²SCAN+rVV10": 100, "rev-vdW-DF2": 96, "PBEsol": 71}, "in_plane_intensity_km_per_mol": {"PBEsol": 180}, "bond_Å": {"r²SCAN+rVV10": 1.917, "rev-vdW-DF2": 1.925, "PBEsol": 1.915}, "force_constant_eV_per_Å2": 25.1}, {"assignment": "bend of OH on Hf", "at": "O111 O114", "share_percent": 58, "coupling_percent": 11, "modes": 2, "harmonic_per_cm": {"r²SCAN+rVV10": 645, "rev-vdW-DF2": 636, "PBEsol": 647}, "range_per_cm": [625, 653], "harmonic_with_D_per_cm": 480}, {"assignment": "antisymmetric Hf–O stretch of OH on Hf", "at": "O111", "coupling_percent": 8, "modes": 1, "harmonic_per_cm": {"r²SCAN+rVV10": 552, "rev-vdW-DF2": 534, "PBEsol": 530}, "harmonic_with_D_per_cm": 535, "normal_intensity_km_per_mol": {"r²SCAN+rVV10": 0.8, "rev-vdW-DF2": 0.4, "PBEsol": 1.3}, "bond_Å": {"r²SCAN+rVV10": 2.026, "rev-vdW-DF2": 2.038, "PBEsol": 2.04}, "force_constant_eV_per_Å2": 14.5}, {"assignment": "torsion of OH on Hf", "at": "O111", "share_percent": 76, "coupling_percent": 14, "modes": 1, "harmonic_per_cm": {"r²SCAN+rVV10": 429, "rev-vdW-DF2": 419, "PBEsol": 419}, "harmonic_with_D_per_cm": 328}], "strongest_left_out_for_their_coupling": ["Hf–O stretch of OH on Hf", "skeletal bend at Hf on five O", "bend of OH on Hf and Si", "Hf–O stretch of O on Hf and Si", "Hf–O stretch of OH on Hf and Si"], "agreement": "rev-vdW-DF2's wavenumbers lie a mean 2.8% below r²SCAN+rVV10's, and it agrees on the order of 16 of 16 pairs of bands 20 to 200 cm⁻¹ apart. PBEsol's wavenumbers lie a mean 2.2% below r²SCAN+rVV10's, and it agrees on the order of 16 of 16 pairs of bands 20 to 200 cm⁻¹ apart.", "positions_Å": "Si73 4.95 7.44 11.15; Si74 1.25 10.60 11.10; Si81 5.07 12.34 11.45; O97 5.20 8.00 12.64; O98 1.51 11.19 12.57; H101 4.61 8.60 13.14; O104 4.75 11.67 12.94; Hf110 2.72 11.39 14.08; O111 3.86 9.73 14.28; H112 5.29 10.90 13.21; H113 3.62 9.13 15.00; O114 2.93 13.36 14.26; H116 3.70 13.93 14.29; O117 1.65 11.02 15.63; H118 1.05 11.32 16.31"}, "after_the_step": {"moving_atoms": "Hf₂Si₃C₆H₂₂N₃O₆", "modes_given": "73 of 126", "bands": [{"assignment": "O–H stretch of OH on Hf", "at": "O114", "modes": 1, "harmonic_per_cm": {"r²SCAN+rVV10": 3863, "rev-vdW-DF2": 3737}, "with_anharmonicity_per_cm": 3677, "harmonic_with_D_per_cm": 2814, "bond_Å": {"r²SCAN+rVV10": 0.958, "rev-vdW-DF2": 0.968}, "force_constant_eV_per_Å2": 51.3}, {"assignment": "O–H stretch of OH on two Hf", "at": "O117", "modes": 1, "harmonic_per_cm": {"r²SCAN+rVV10": 3832, "rev-vdW-DF2": 3703}, "with_anharmonicity_per_cm": 3644, "harmonic_with_D_per_cm": 2791, "normal_intensity_km_per_mol": {"r²SCAN+rVV10": 1.3, "rev-vdW-DF2": 1.2}, "bond_Å": {"r²SCAN+rVV10": 0.96, "rev-vdW-DF2": 0.97}, "force_constant_eV_per_Å2": 50.4}, {"assignment": "O–H stretch of OH on Hf and Si", "at": "O104", "modes": 1, "harmonic_per_cm": {"r²SCAN+rVV10": 3603, "rev-vdW-DF2": 3482}, "with_anharmonicity_per_cm": 3406, "harmonic_with_D_per_cm": 2623, "bond_Å": {"r²SCAN+rVV10": 0.975, "rev-vdW-DF2": 0.985}, "force_constant_eV_per_Å2": 44.2}, {"assignment": "antisymmetric C–H stretch of CH₃ on N", "at": "C129 C131 C138 C147 C149", "modes": 5, "harmonic_per_cm": {"r²SCAN+rVV10": 3067, "rev-vdW-DF2": 2987}, "range_per_cm": [3058, 3094], "with_anharmonicity_per_cm": 2937, "harmonic_with_D_per_cm": 2269, "normal_intensity_km_per_mol": {"r²SCAN+rVV10": 24, "rev-vdW-DF2": 18}, "bond_Å": {"r²SCAN+rVV10": 1.094, "rev-vdW-DF2": 1.103}, "force_constant_eV_per_Å2": 29.4}, {"assignment": "C–H stretch of CH₃ on N", "at": "C138", "modes": 1, "harmonic_per_cm": {"r²SCAN+rVV10": 3009, "rev-vdW-DF2": 2932}, "with_anharmonicity_per_cm": 2879, "harmonic_with_D_per_cm": 2218, "normal_intensity_km_per_mol": {"r²SCAN+rVV10": 22, "rev-vdW-DF2": 18}, "bond_Å": {"r²SCAN+rVV10": 1.098, "rev-vdW-DF2": 1.106}, "force_constant_eV_per_Å2": 28.1}, {"assignment": "antisymmetric C–H stretch of CH₃ on N", "at": "C129 C131 C140 C147 C149", "modes": 6, "harmonic_per_cm": {"r²SCAN+rVV10": 2978, "rev-vdW-DF2": 2897}, "range_per_cm": [2967, 3022], "with_anharmonicity_per_cm": 2848, "harmonic_with_D_per_cm": 2205, "normal_intensity_km_per_mol": {"r²SCAN+rVV10": 69, "rev-vdW-DF2": 61}, "bond_Å": {"r²SCAN+rVV10": 1.101, "rev-vdW-DF2": 1.11}, "force_constant_eV_per_Å2": 27.5}, {"assignment": "symmetric C–H stretch of CH₃ on N", "at": "C129 C131 C140 C147 C149", "mixed_with": "C–H stretch of CH₃ on N (15%)", "modes": 6, "harmonic_per_cm": {"r²SCAN+rVV10": 2936, "rev-vdW-DF2": 2858}, "range_per_cm": [2928, 2942], "with_anharmonicity_per_cm": 2806, "harmonic_with_D_per_cm": 2110, "normal_intensity_km_per_mol": {"r²SCAN+rVV10": 190, "rev-vdW-DF2": 180}, "bond_Å": {"r²SCAN+rVV10": 1.101, "rev-vdW-DF2": 1.11}, "force_constant_eV_per_Å2": 27.3}, {"assignment": "O–H stretch of hydrogen-bonded OH on Si", "at": "O97", "modes": 1, "harmonic_per_cm": {"r²SCAN+rVV10": 2211, "rev-vdW-DF2": 1798}, "harmonic_with_D_per_cm": 1640, "bond_Å": {"r²SCAN+rVV10": 1.049, "rev-vdW-DF2": 1.085}, "force_constant_eV_per_Å2": 19.0, "hydrogen_bond": "1.60 Å from H to N"}, {"assignment": "antisymmetric deformation of CH₃ on N", "modes": 12, "harmonic_per_cm": {"r²SCAN+rVV10": 1481, "rev-vdW-DF2": 1438}, "range_per_cm": [1446, 1514], "harmonic_with_D_per_cm": 1065, "normal_intensity_km_per_mol": {"r²SCAN+rVV10": 28, "rev-vdW-DF2": 37}}, {"assignment": "umbrella of CH₃ on N", "mixed_with": "antisymmetric deformation of CH₃ on N (9%)", "modes": 6, "harmonic_per_cm": {"r²SCAN+rVV10": 1446, "rev-vdW-DF2": 1404}, "range_per_cm": [1419, 1456], "harmonic_with_D_per_cm": 1100, "normal_intensity_km_per_mol": {"r²SCAN+rVV10": 10, "rev-vdW-DF2": 31}}, {"assignment": "bend of OH on Si", "at": "O97", "modes": 1, "harmonic_per_cm": {"r²SCAN+rVV10": 1305, "rev-vdW-DF2": 1323}}, {"assignment": "rock of CH₃ on N", "share_percent": 67, "modes": 3, "harmonic_per_cm": {"r²SCAN+rVV10": 1280, "rev-vdW-DF2": 1242}, "range_per_cm": [1253, 1281], "normal_intensity_km_per_mol": {"r²SCAN+rVV10": 36, "rev-vdW-DF2": 35}}, {"assignment": "antisymmetric N–C stretch of CH₃ on N", "at": "C129 C131 C138 C140", "share_percent": 76, "modes": 2, "harmonic_per_cm": {"r²SCAN+rVV10": 1177, "rev-vdW-DF2": 1148}, "range_per_cm": [1171, 1177], "bond_Å": {"r²SCAN+rVV10": 1.449, "rev-vdW-DF2": 1.454}, "force_constant_eV_per_Å2": 20.4}, {"assignment": "rock of CH₃ on N", "share_percent": 70, "mixed_with": "antisymmetric N–C stretch of CH₃ on N (11%); torsion of OH on Si (9%)", "modes": 9, "harmonic_per_cm": {"r²SCAN+rVV10": 1136, "rev-vdW-DF2": 1106}, "range_per_cm": [1081, 1175], "harmonic_with_D_per_cm": 936}, {"assignment": "rock of CH₃ on N", "at": "C138 C140 C147 C149", "share_percent": 73, "mixed_with": "antisymmetric N–C stretch of CH₃ on N (21%)", "modes": 2, "harmonic_per_cm": {"r²SCAN+rVV10": 1070, "rev-vdW-DF2": 1037}, "range_per_cm": [1068, 1075], "harmonic_with_D_per_cm": 827}, {"assignment": "Si–O stretch of O on Hf and Si", "at": "O98", "share_percent": 51, "mixed_with": "Hf–O stretch of O on Hf and Si (17%)", "modes": 1, "harmonic_per_cm": {"r²SCAN+rVV10": 1048, "rev-vdW-DF2": 1014}, "harmonic_with_D_per_cm": 1042, "bond_Å": {"r²SCAN+rVV10": 1.609, "rev-vdW-DF2": 1.622}, "force_constant_eV_per_Å2": 26.0}, {"assignment": "bend of OH on Hf and Si", "at": "O104", "share_percent": 69, "modes": 1, "harmonic_per_cm": {"r²SCAN+rVV10": 999, "rev-vdW-DF2": 975}, "normal_intensity_km_per_mol": {"r²SCAN+rVV10": 1.0, "rev-vdW-DF2": 0.2}}, {"assignment": "Si–O stretch of OH on Si", "at": "O97", "modes": 1, "harmonic_per_cm": {"r²SCAN+rVV10": 995, "rev-vdW-DF2": 968}, "harmonic_with_D_per_cm": 988, "bond_Å": {"r²SCAN+rVV10": 1.603, "rev-vdW-DF2": 1.613}, "force_constant_eV_per_Å2": 29.3}, {"assignment": "symmetric N–C stretch of CH₃ on N", "share_percent": 77, "modes": 3, "harmonic_per_cm": {"r²SCAN+rVV10": 979, "rev-vdW-DF2": 954}, "range_per_cm": [937, 982], "harmonic_with_D_per_cm": 843, "bond_Å": {"r²SCAN+rVV10": 1.454, "rev-vdW-DF2": 1.46}, "force_constant_eV_per_Å2": 19.8}, {"assignment": "Si–O stretch of OH on Hf and Si", "at": "O104", "modes": 1, "harmonic_per_cm": {"r²SCAN+rVV10": 862, "rev-vdW-DF2": 828}, "harmonic_with_D_per_cm": 873, "bond_Å": {"r²SCAN+rVV10": 1.665, "rev-vdW-DF2": 1.68}, "force_constant_eV_per_Å2": 20.1}, {"assignment": "Hf–O stretch of OH on Hf", "at": "O114", "share_percent": 63, "coupling_percent": 14, "modes": 1, "harmonic_per_cm": {"r²SCAN+rVV10": 621, "rev-vdW-DF2": 608}, "harmonic_with_D_per_cm": 600, "normal_intensity_km_per_mol": {"r²SCAN+rVV10": 0.5, "rev-vdW-DF2": 0.5}, "bond_Å": {"r²SCAN+rVV10": 1.981, "rev-vdW-DF2": 1.993}, "force_constant_eV_per_Å2": 18.4}, {"assignment": "symmetric Hf–O stretch of OH on two Hf", "at": "O117", "share_percent": 47, "mixed_with": "Hf–O stretch of O on two Hf (31%)", "coupling_percent": 4, "modes": 1, "harmonic_per_cm": {"r²SCAN+rVV10": 595, "rev-vdW-DF2": 577}, "harmonic_with_D_per_cm": 588, "bond_Å": {"r²SCAN+rVV10": 2.061, "rev-vdW-DF2": 2.072}, "force_constant_eV_per_Å2": 12.2}, {"assignment": "bend of OH on Hf", "at": "O114", "share_percent": 54, "mixed_with": "bend of OH on Hf and Si (17%)", "coupling_percent": 28, "modes": 1, "harmonic_per_cm": {"r²SCAN+rVV10": 568, "rev-vdW-DF2": 559}, "harmonic_with_D_per_cm": 424}, {"assignment": "symmetric Hf–O stretch of O on two Hf", "at": "O111", "share_percent": 26, "mixed_with": "Hf–N stretch of N on two C and Hf (22%); Hf–O stretch of OH on two Hf (18%)", "modes": 1, "harmonic_per_cm": {"r²SCAN+rVV10": 543, "rev-vdW-DF2": 527}, "bond_Å": {"r²SCAN+rVV10": 1.985, "rev-vdW-DF2": 1.993}, "force_constant_eV_per_Å2": 15.9}, {"assignment": "Hf–N stretch of N on two C and Hf", "at": "N130 N139", "share_percent": 34, "mixed_with": "rock of CH₃ on N (21%)", "modes": 2, "harmonic_per_cm": {"r²SCAN+rVV10": 539, "rev-vdW-DF2": 524}, "range_per_cm": [527, 540], "harmonic_with_D_per_cm": 478, "bond_Å": {"r²SCAN+rVV10": 2.034, "rev-vdW-DF2": 2.044}, "force_constant_eV_per_Å2": 18.0}, {"assignment": "skeletal bend at N on two C and Hf", "at": "N148", "share_percent": 33, "mixed_with": "Hf–N stretch of N on two C and Hf (28%)", "modes": 1, "harmonic_per_cm": {"r²SCAN+rVV10": 490, "rev-vdW-DF2": 471}, "harmonic_with_D_per_cm": 428}, {"assignment": "bend of OH on two Hf", "at": "O117", "modes": 1, "harmonic_per_cm": {"r²SCAN+rVV10": 481, "rev-vdW-DF2": 451}, "harmonic_with_D_per_cm": 375}, {"assignment": "torsion of OH on Hf", "at": "O114", "share_percent": 71, "coupling_percent": 21, "modes": 1, "harmonic_per_cm": {"r²SCAN+rVV10": 317, "rev-vdW-DF2": 308}, "harmonic_with_D_per_cm": 269}], "strongest_left_out_for_their_coupling": ["antisymmetric Hf–O stretch of O on two Hf", "torsion of CH₃ on N", "bend of OH on Hf and Si"], "agreement": "rev-vdW-DF2's wavenumbers lie a mean 3.4% below r²SCAN+rVV10's, and it agrees on the order of 60 of 60 pairs of bands 20 to 200 cm⁻¹ apart."}, "difference_spectrum": {"about": "r²SCAN+rVV10's harmonic spectrum of the moving groups alone, after the step less before, for a field along the normal, with Gaussian lines 20 cm⁻¹ wide at half height. These are its largest peaks above 1030 cm⁻¹ that come from the bands given, each as the km/mol of one line of the same height. A band that only shifts makes a loss beside a gain, though one of the two can be too low or too weak to be listed. Gases aren't included. Nor are any groups that were held, whose intensities can change by as much or more, as an adsorbate screens or turns them.", "peaks": [{"per_cm": 3928, "mostly": "O–H stretch of OH on Hf"}, {"per_cm": 3807, "mostly": "O–H stretch of OH on Hf"}, {"per_cm": 3603, "mostly": "O–H stretch of OH on Hf and Si"}, {"per_cm": 3357, "mostly": "O–H stretch of hydrogen-bonded OH on Si"}, {"per_cm": 3063, "mostly": "antisymmetric C–H stretch of CH₃ on N"}, {"per_cm": 3009, "mostly": "C–H stretch of CH₃ on N"}, {"per_cm": 2976, "gain": 57, "mostly": "antisymmetric C–H stretch of CH₃ on N"}, {"per_cm": 2936, "mostly": "symmetric C–H stretch of CH₃ on N"}, {"per_cm": 2211, "mostly": "O–H stretch of hydrogen-bonded OH on Si"}, {"per_cm": 1281, "gain": 35, "mostly": "rock of CH₃ on N"}, {"per_cm": 1055, "loss": 120, "mostly": "Si–O stretch of O on Hf and Si"}, {"per_cm": 1037, "mostly": "Si–O stretch of O on Hf and Si"}]}, "notes": ["PBEsol gives no values after the step. It relaxed to another structure than r²SCAN+rVV10's, in which H101–N148 and O97–H112 formed, and O104–H112 and O97–H101 parted."], "run_times": ["r²SCAN+rVV10 relaxation in VASP, after a rough warm-up in PBEsol, 2 runs (118 to 145 atoms): 2,145 to 2,619 s each on 32 vCPUs (AMD EPYC).", "r²SCAN+rVV10 force constants and dipole derivatives by finite differences in VASP, after a rough warm-up in PBEsol, 21 runs (118 to 145 atoms): 1,619 to 9,520 s each on 32 vCPUs (AMD EPYC, Intel Xeon).", "rev-vdW-DF2 relaxation in VASP, after a rough warm-up in PBEsol, 2 runs (118 to 145 atoms): 2,139 to 4,858 s each on 16 vCPUs (AMD EPYC).", "rev-vdW-DF2 force constants and dipole derivatives by finite differences in VASP, after a rough warm-up in PBEsol, 14 runs (118 to 145 atoms): 1,167 to 13,492 s each on 16 vCPUs (AMD EPYC, Intel Xeon).", "PBEsol relaxation in VASP, after a rough warm-up in PBEsol, 4 runs (118 to 145 atoms): 1,221 to 6,402 s each on 16 vCPUs (AMD EPYC).", "PBEsol force constants and dipole derivatives by finite differences in VASP, after a rough warm-up in PBEsol, 14 runs (118 to 145 atoms): 677 to 8,621 s each on 16 vCPUs (AMD EPYC, Intel Xeon).", "PBEsol Born charges by perturbation theory in VASP, after a rough warm-up in PBEsol, 2 runs (118 to 145 atoms): 6,245 to 22,022 s each on 16 vCPUs (AMD EPYC).", "PBEsol forces in two fields along the normal in VASP, after a rough warm-up in PBEsol, 2 runs (118 to 145 atoms): 431 to 444 s each on 16 vCPUs (AMD EPYC)."]}